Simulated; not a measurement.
{"formula": "Nd2Sn2O7", "space_group": "Fd-3m", "property": "Mössbauer parameters", "of": {"nucleus": "119Sn"}, "method": {"name": "r²SCAN", "program": "our DFT code", "known_error": "In our tests its isomer shifts missed 27 measured ones by 0.12 mm/s on average, and its splittings were typically a quarter off, and too large for tin(II)."}, "notes": ["The parameters are for atoms at rest. Velocities are for the γ ray of 23.87 keV. The splitting has the sign of eQVzz, for the excited level's tabulated quadrupole moment Q of −132 mb (Stone, IAEA, INDC(NDS)-0833, 2021).", "The isomer shift is against CaSnO₃ or SnO₂, from the density at the nucleus by a straight line that is fitted to the measured shifts of 27 sites. How well it ranks similar crystals hasn't been tested. Any hyperfine field from the 4f moments of Nd is left out.", "Spin–orbit coupling is left out, which can move the gradients at and beside Sn. In our tests it moved some heavy elements' by next to nothing, and Bi's in Bi₂Se₃ by over half.", "The remaining notes are on the crystal's structure and ground state.", "Nd is calculated as trivalent, with its 4f electrons held in the core, so their moment and levels are left out. Its PAW file is pslibrary's, regenerated with an added f projector that was set by agreement with VASP.", "The gap in r²SCAN is usually too narrow, but the 4f levels that are left out, above all Pr's and Tb's, can really lie inside a wide gap, and make the real one narrower still.", "The ground state's values with spin–orbit coupling are our DFT code's without it, plus the changes that VASP finds in r²SCAN, since our DFT code can't add it with our PAW files that hold 4f electrons in the core."], "structure": {"origin_choice": 2, "cell": {"a": 10.616}, "sites": [["Nd", "16c", 0, 0, 0], ["Sn", "16d", 0.5, 0.5, 0.5], ["O", "8a", 0.125, 0.125, 0.125], ["O", "48f", 0.4175, 0.125, 0.125]], "relaxed_in": "r²SCAN", "starting_structure": "a calculated one from the Materials Project"}, "values": {"sites": {"Sn": {"isomer_shift_mm_per_s": 0.12, "quadrupole_splitting_mm_per_s": -0.57, "Vzz_1e21_V_per_m2": 6.83, "asymmetry": 0, "Vzz_axis": "along ⟨111⟩"}}}, "ground_state": {"method": "r²SCAN", "program": "our DFT code", "energy_above_hull_meV_per_atom": 0, "magnetic_order_without_4f_moments": "none"}, "notes_on_the_results": {"notes": ["By Löwdin's projections, Sn's valence shell holds 0.83 s and 1.48 p electrons, of which the p orbital along the axis of Vzz holds 0.48 electrons, and the two across it 0.50 each on average. These counts move charge from anions to cations, so they compare only between sites with like neighbours, and to about 0.03 electron. In our tests an imbalance of under 0.2 electron followed the gradient poorly. In a few test crystals an s electron was worth about +3.6 mm/s of shift, and a p electron −0.4."]}, "run_times": {"this_property": ["Our DFT code, r²SCAN single point with electric field gradients (22 atoms, 5×5×5 k-mesh): 11 s on 4 vCPUs (AMD EPYC).", "Our DFT code, r²SCAN single point (22 atoms, 5×5×5 k-mesh): 13 s on 4 vCPUs (AMD EPYC).", "Together these used 96 vCPU-seconds."]}}